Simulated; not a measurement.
{"material": "amorphous Al₀.₆Si₀.₄O₁.₇ on GaAs", "family": "amorphous insulators on silicon, germanium and other cubic channels", "design": {"channel": "GaAs", "host": "Al", "guest": "Si", "share": 0.4, "nitrogen": 0}, "what": "one periodic stack of amorphous Al₀.₆Si₀.₄O₁.₇ and GaAs(001), with two interfaces", "formula": "Al34Ga48As40O109Si23", "method": "A stack is periodic, with two abrupt interfaces on GaAs(001), and has no native oxide, interlayer, hydrogen or fixed charge. Both of the channel's faces end in Ga. The insulator has just enough extra anions to take the electrons of the faces' cut bonds. The insulator was melted and quenched between the faces by the learned potential PET-MAD, with every mass set to 25 u, under restraints that keep the channel whole, its back bonds free of anions, the anions apart and the film unpolarised. Then r²SCAN relaxed it for up to about eight steps at one k-point, with the channel's inner planes held, and lined up the two sides by the potentials at their atoms. The insulator's edges are medians over 6 cells of the glass alone, which PET-MAD quenched and r²SCAN relaxed. They are from PBE0 with 1/ε∞ of exact exchange, in one snapshot of PET-MAD's zero-point and 300 K vibrations. The channel's edges are HSE06's at r²SCAN's lattice, with the valence edge raised as spin–orbit coupling raises r²SCAN's. The code is our DFT code, but for the channel's lattice and spin–orbit shift and the glass's ε∞, which are VASP's.", "check_against_measurements": {"summary": "This method failed its check, against internal photoemission from one group on 12 channels and photoemission from seven groups on silicon. Between channels, a change in the insulator's conduction edge over the channel's valence edge was 0.68 eV off (root mean square), where 0.5 was allowed and predicting no change gives 0.70. A change of insulator was 0.69 eV off for electrons, against 0.64, and 0.87 for holes, against 0.92. Without silica, both were about twice as far off as predicting no change. Against internal photoemission, the conduction edges of insulators other than silica lay 0.5 eV too low on silicon, on average, and 0.5 eV too high on germanium. Barriers for holes were 0.7 eV too high on average, and Al₂O₃'s and HfO₂'s on silicon 0.9 to 2.3 eV too high. Nine of the alloy channels weren't compared, SiGe among them. The channel's gap, which the barrier for electrons subtracts, is unchecked, as are the density, the permittivity and the bonds.", "properties": {}}, "caveats": ["The potential feels no long-range field, and it sets where the ions near the interface end up, and so the interface's dipole. Melting eight pairs again in r²SCAN moved their mean barriers by up to 0.7 eV, and the standard errors leave that out.", "A stack has a gap if r²SCAN gives it over 0.3 eV at its one k-point. The others are averaged in, and the mean is unsound if they are the majority.", "By our own rule, a cell is partly crystallised if its cations' strongest Bragg peak is over half a perfect crystal's. Glassy ones have 0.15 to 0.4 of it, and some lie between.", "The hybrid's gaps of these glasses can miss those of real films by about 2 eV either way. Silica's is 9.9 eV against a measured 8.9 (Afanas'ev and Stesmans, 2000)."], "against_photoemission": "This very pair wasn't compared. In the check's Al₂O₃ on GaAs, the insulator's conduction edge over the channel's valence edge is 0.12 eV below one group's measured value, and the barrier for holes is 1.19 eV above what follows from that group's gap of the insulator. This design may miss by another amount.", "this_stack": {"electron_barrier_ev": 3.219, "hole_barrier_ev": 3.691, "r2scan_gap_at_one_k_point_ev": 1.709}, "mean_of_all_stacks": {"electron_barrier_ev": 2.93, "hole_barrier_ev": 3.979, "percent_with_a_gap": 100.0}, "partly_crystallised": false, "strongest_bragg_peak_of_the_cations": 0.169, "mean_atom_of_the_channel_faces": {"bonds_to_insulator_anions": 1.875, "bonds_to_insulator_cations": 0.188, "bonds_along_the_face": 0.0, "share_with_under_four_bonds": 0.188}, "largest_force_left_ev_angstrom": 0.087, "quench_ps": 13.8, "structure_from_learned_potential": {"lattice_angstrom": [[11.336, 0.0, 0.0], [0.0, 11.336, 0.0], [0.0, 0.0, 33.94]], "sites_fractional": [["Ga", 0.0624, 0.0201, 0.4096], ["Ga", 0.2454, 0.225, 0.4253], ["Ga", 0.0142, 0.5112, 0.4113], ["Ga", 0.2545, 0.7054, 0.4324], ["Ga", 0.5103, 0.0437, 0.4177], ["Ga", 0.7448, 0.251, 0.4127], ["Ga", 0.5225, 0.52, 0.4164], ["Ga", 0.751, 0.736, 0.4175], ["As", 0.1285, 0.3634, 0.3775], ["As", 0.374, 0.1374, 0.3737], ["As", 0.1431, 0.8572, 0.3757], ["As", 0.376, 0.6265, 0.3776], ["As", 0.6331, 0.3859, 0.3736], ["As", 0.891, 0.1266, 0.3786], ["As", 0.6238, 0.8811, 0.3822], ["As", 0.8747, 0.6261, 0.3721], ["Ga", 0.0023, 0.2538, 0.3332], ["Ga", 0.25, 0.999, 0.3341], ["Ga", 0.004, 0.7583, 0.3331], ["Ga", 0.2519, 0.4981, 0.3356], ["Ga", 0.5032, 0.2567, 0.3331], ["Ga", 0.754, 0.999, 0.3369], ["Ga", 0.5001, 0.7543, 0.3363], ["Ga", 0.7534, 0.5032, 0.331], ["As", 0.125, 0.125, 0.2923], ["As", 0.375, 0.375, 0.2923], ["As", 0.125, 0.625, 0.2923], ["As", 0.375, 0.875, 0.2923], ["As", 0.625, 0.125, 0.2923], ["As", 0.875, 0.375, 0.2923], ["As", 0.625, 0.625, 0.2923], ["As", 0.875, 0.875, 0.2923], ["Ga", 0.0, 0.0, 0.2505], ["Ga", 0.25, 0.25, 0.2505], ["Ga", 0.0, 0.5, 0.2505], ["Ga", 0.25, 0.75, 0.2505], ["Ga", 0.5, 0.0, 0.2505], ["Ga", 0.75, 0.25, 0.2505], ["Ga", 0.5, 0.5, 0.2505], ["Ga", 0.75, 0.75, 0.2505], ["As", 0.125, 0.375, 0.2088], ["As", 0.375, 0.125, 0.2088], ["As", 0.125, 0.875, 0.2088], ["As", 0.375, 0.625, 0.2088], ["As", 0.625, 0.375, 0.2088], ["As", 0.875, 0.125, 0.2088], ["As", 0.625, 0.875, 0.2088], ["As", 0.875, 0.625, 0.2088], ["Ga", 0.0, 0.25, 0.167], ["Ga", 0.25, 0.0, 0.167], ["Ga", 0.0, 0.75, 0.167], ["Ga", 0.25, 0.5, 0.167], ["Ga", 0.5, 0.25, 0.167], ["Ga", 0.75, 0.0, 0.167], ["Ga", 0.5, 0.75, 0.167], ["Ga", 0.75, 0.5, 0.167], ["As", 0.125, 0.125, 0.1253], ["As", 0.375, 0.375, 0.1253], ["As", 0.125, 0.625, 0.1253], ["As", 0.375, 0.875, 0.1253], ["As", 0.625, 0.125, 0.1253], ["As", 0.875, 0.375, 0.1253], ["As", 0.625, 0.625, 0.1253], ["As", 0.875, 0.875, 0.1253], ["Ga", 0.987, 0.0129, 0.0863], ["Ga", 0.2496, 0.2536, 0.0846], ["Ga", 0.996, 0.506, 0.0849], ["Ga", 0.2541, 0.7496, 0.0815], ["Ga", 0.4986, 0.9998, 0.0821], ["Ga", 0.7491, 0.2538, 0.0828], ["Ga", 0.4959, 0.5121, 0.0803], ["Ga", 0.7387, 0.7595, 0.0814], ["As", 0.1294, 0.3887, 0.0469], ["As", 0.3655, 0.1264, 0.0411], ["As", 0.1182, 0.898, 0.047], ["As", 0.3802, 0.6426, 0.033], ["As", 0.6274, 0.3838, 0.0399], ["As", 0.8772, 0.1345, 0.0403], ["As", 0.6236, 0.889, 0.0362], ["As", 0.8679, 0.6293, 0.0403], ["Ga", 0.0083, 0.2717, 0.004], ["Ga", 0.1967, 0.0475, 0.0007], ["Ga", 0.0005, 0.7658, 0.0098], ["Ga", 0.2574, 0.4902, 0.9997], ["Ga", 0.5247, 0.2236, 0.0056], ["Ga", 0.736, 0.0359, 0.9943], ["Ga", 0.4782, 0.8116, 0.9865], ["Ga", 0.7823, 0.4768, 0.9974], ["Al", 0.6937, 0.4518, 0.5553], ["O", 0.9963, 0.3928, 0.6901], ["Si", 0.159, 0.6903, 0.9454], ["O", 0.9125, 0.3335, 0.6197], ["O", 0.7354, 0.4987, 0.6047], ["O", 0.4307, 0.9524, 0.9647], ["O", 0.2872, 0.7556, 0.5429], ["O", 0.2971, 0.7271, 0.9388], ["Al", 0.7453, 0.8605, 0.632], ["Si", 0.462, 0.0984, 0.5099], ["Si", 0.6183, 0.0287, 0.8712], ["Al", 0.2638, 0.9298, 0.681], ["Al", 0.3727, 0.8832, 0.5657], ["Si", 0.3306, 0.0035, 0.9353], ["Al", 0.3051, 0.6869, 0.8881], ["O", 0.8741, 0.7717, 0.4615], ["O", 0.1341, 0.6851, 0.8966], ["Al", 0.878, 0.4843, 0.6945], ["Al", 0.1098, 0.8701, 0.7319], ["Si", 0.4697, 0.5415, 0.7662], ["O", 0.963, 0.1178, 0.6631], ["O", 0.1233, 0.1973, 0.6099], ["Si", 0.8105, 0.8616, 0.4967], ["O", 0.0663, 0.7928, 0.772], ["O", 0.0916, 0.6467, 0.4314], ["O", 0.2254, 0.5349, 0.7018], ["O", 0.4673, 0.8064, 0.5965], ["O", 0.3107, 0.7753, 0.8432], ["Al", 0.8403, 0.3441, 0.9313], ["O", 0.7016, 0.6909, 0.8896], ["O", 0.2905, 0.1453, 0.8496], ["O", 0.8069, 0.7383, 0.601], ["Al", 0.9352, 0.8301, 0.5834], ["Al", 0.1535, 0.417, 0.6849], ["O", 0.1976, 0.3327, 0.9099], ["Si", 0.2029, 0.4205, 0.8713], ["O", 0.823, 0.4912, 0.7425], ["O", 0.4022, 0.2192, 0.5221], ["O", 0.0848, 0.8249, 0.5757], ["O", 0.6352, 0.6359, 0.444], ["O", 0.7809, 0.281, 0.468], ["Al", 0.4643, 0.484, 0.8618], ["O", 0.2237, 0.7921, 0.7031], ["Si", 0.9898, 0.9788, 0.6638], ["O", 0.7396, 0.0727, 0.8893], ["Al", 0.7635, 0.3566, 0.6331], ["O", 0.4677, 0.2139, 0.8059], ["Si", 0.0228, 0.003, 0.845], ["Si", 0.6302, 0.6542, 0.4932], ["Al", 0.4186, 0.3452, 0.5521], ["O", 0.1604, 0.2582, 0.6905], ["O", 0.9662, 0.0169, 0.889], ["O", 0.4134, 0.6784, 0.6629], ["Al", 0.9597, 0.4119, 0.5758], ["Si", 0.0189, 0.6154, 0.8754], ["Si", 0.4196, 0.2031, 0.8534], ["O", 0.8389, 0.725, 0.7807], ["O", 0.3987, 0.9726, 0.5237], ["Si", 0.2501, 0.2637, 0.9479], ["O", 0.6344, 0.2603, 0.7424], ["Si", 0.1815, 0.3283, 0.5952], ["Si", 0.956, 0.7804, 0.8016], ["Si", 0.587, 0.7596, 0.9025], ["O", 0.0756, 0.7017, 0.5105], ["O", 0.7394, 0.4704, 0.9451], ["O", 0.4147, 0.9057, 0.6631], ["O", 0.4746, 0.4299, 0.4554], ["O", 0.1533, 0.9401, 0.8454], ["O", 0.1525, 0.5642, 0.967], ["O", 0.716, 0.0034, 0.6185], ["Al", 0.3353, 0.4425, 0.476], ["Al", 0.7135, 0.1227, 0.4793], ["Si", 0.6303, 0.1137, 0.6225], ["O", 0.8382, 0.3881, 0.5407], ["O", 0.7114, 0.5387, 0.5091], ["O", 0.3102, 0.5276, 0.8768], ["Al", 0.0252, 0.2607, 0.6547], ["O", 0.4746, 0.6868, 0.879], ["Si", 0.8587, 0.0661, 0.9161], ["Al", 0.3131, 0.6578, 0.7027], ["Al", 0.178, 0.2052, 0.8183], ["O", 0.5069, 0.6582, 0.5144], ["O", 0.7971, 0.9922, 0.4783], ["O", 0.3509, 0.4711, 0.528], ["O", 0.866, 0.5988, 0.6608], ["O", 0.2983, 0.0908, 0.6624], ["O", 0.9112, 0.6006, 0.9046], ["O", 0.307, 0.9901, 0.5966], ["O", 0.0782, 0.4879, 0.8689], ["O", 0.5648, 0.7433, 0.9486], ["O", 0.3198, 0.3164, 0.5903], ["O", 0.8843, 0.1995, 0.9303], ["Al", 0.9912, 0.6634, 0.4713], ["O", 0.6177, 0.4685, 0.8708], ["Al", 0.4534, 0.7248, 0.8257], ["O", 0.4138, 0.0682, 0.4627], ["O", 0.5635, 0.3858, 0.5578], ["O", 0.5512, 0.8017, 0.7985], ["O", 0.3351, 0.1519, 0.9366], ["O", 0.5118, 0.1224, 0.8785], ["O", 0.3126, 0.8461, 0.4469], ["O", 0.9273, 0.5138, 0.4643], ["Al", 0.5439, 0.1499, 0.7162], ["O", 0.2312, 0.2114, 0.7689], ["O", 0.6301, 0.037, 0.8228], ["O", 0.5708, 0.0526, 0.7553], ["O", 0.5859, 0.8949, 0.8851], ["O", 0.2035, 0.9742, 0.9541], ["Al", 0.6189, 0.1767, 0.7923], ["O", 0.9083, 0.3762, 0.9784], ["O", 0.1273, 0.9574, 0.6474], ["O", 0.0969, 0.3683, 0.5591], ["O", 0.178, 0.0788, 0.4432], ["O", 0.3405, 0.9473, 0.8917], ["O", 0.8166, 0.3903, 0.8821], ["O", 0.9936, 0.6863, 0.8358], ["O", 0.4144, 0.4154, 0.7595], ["O", 0.6428, 0.1334, 0.4324], ["O", 0.7757, 0.508, 0.8206], ["Si", 0.4835, 0.7855, 0.6438], ["O", 0.424, 0.3371, 0.8679], ["Al", 0.3734, 0.274, 0.7681], ["O", 0.3238, 0.3579, 0.9746], ["O", 0.237, 0.3388, 0.4604], ["O", 0.4057, 0.6483, 0.7451], ["Si", 0.1459, 0.8039, 0.5334], ["Al", 0.7692, 0.5908, 0.7787], ["Si", 0.7232, 0.3993, 0.8454], ["O", 0.2052, 0.0016, 0.7243], ["O", 0.945, 0.5646, 0.5853], ["O", 0.2091, 0.353, 0.8302], ["O", 0.6149, 0.5284, 0.7562], ["O", 0.9363, 0.9118, 0.8211], ["O", 0.6329, 0.1498, 0.977], ["O", 0.513, 0.0905, 0.5967], ["Al", 0.6897, 0.4041, 0.7323], ["O", 0.3993, 0.1978, 0.7229], ["O", 0.6238, 0.7955, 0.6534], ["O", 0.744, 0.3969, 0.6824], ["O", 0.6857, 0.2404, 0.6171], ["O", 0.9841, 0.9122, 0.705], ["Al", 0.5273, 0.9504, 0.7928], ["O", 0.8789, 0.8653, 0.5373], ["O", 0.5595, 0.1079, 0.6669], ["Al", 0.8245, 0.4219, 0.49], ["O", 0.1401, 0.4049, 0.6329], ["Al", 0.7632, 0.5552, 0.9002], ["O", 0.6889, 0.7838, 0.5004], ["Al", 0.1988, 0.0698, 0.6208], ["Al", 0.2436, 0.1545, 0.717], ["Si", 0.294, 0.9271, 0.8467], ["O", 0.695, 0.2834, 0.8205], ["Al", 0.2805, 0.9672, 0.4756], ["O", 0.2972, 0.5993, 0.4722], ["Al", 0.4236, 0.0427, 0.6352], ["O", 0.603, 0.1026, 0.5125], ["O", 0.1404, 0.2018, 0.9757], ["Si", 0.8411, 0.602, 0.6146], ["O", 0.1664, 0.9228, 0.5083], ["O", 0.4621, 0.5691, 0.8148], ["Al", 0.3584, 0.6276, 0.5198], ["O", 0.0567, 0.7746, 0.9615], ["O", 0.8306, 0.9838, 0.9543], ["O", 0.9086, 0.9007, 0.6314], ["O", 0.3829, 0.9653, 0.812], ["O", 0.0461, 0.13, 0.8249]]}, "structure_after_r2scan": {"lattice_angstrom": [[11.336, 0.0, 0.0], [0.0, 11.336, 0.0], [0.0, 0.0, 33.94]], "sites_fractional": [["Ga", 0.0581, 0.0084, 0.4106], ["Ga", 0.2466, 0.2059, 0.427], ["Ga", 0.0119, 0.4989, 0.4107], ["Ga", 0.2529, 0.6867, 0.4332], ["Ga", 0.5093, 0.0287, 0.4179], ["Ga", 0.742, 0.2376, 0.4133], ["Ga", 0.5209, 0.5049, 0.4167], ["Ga", 0.7499, 0.7229, 0.4185], ["As", 0.1306, 0.3541, 0.378], ["As", 0.3747, 0.1278, 0.3743], ["As", 0.142, 0.8505, 0.3753], ["As", 0.3769, 0.6164, 0.3781], ["As", 0.6338, 0.376, 0.3739], ["As", 0.8912, 0.12, 0.3788], ["As", 0.6251, 0.8706, 0.3828], ["As", 0.8746, 0.6189, 0.3721], ["Ga", 0.0006, 0.2509, 0.3333], ["Ga", 0.2469, 0.9954, 0.3342], ["Ga", 0.0014, 0.7548, 0.3332], ["Ga", 0.2491, 0.494, 0.3358], ["Ga", 0.5001, 0.2523, 0.3334], ["Ga", 0.7518, 0.9951, 0.3372], ["Ga", 0.4978, 0.7495, 0.3368], ["Ga", 0.7502, 0.4988, 0.3312], ["As", 0.125, 0.125, 0.2923], ["As", 0.375, 0.375, 0.2923], ["As", 0.125, 0.625, 0.2923], ["As", 0.375, 0.875, 0.2923], ["As", 0.625, 0.125, 0.2923], ["As", 0.875, 0.375, 0.2923], ["As", 0.625, 0.625, 0.2923], ["As", 0.875, 0.875, 0.2923], ["Ga", 0.0, 0.0, 0.2505], ["Ga", 0.25, 0.25, 0.2505], ["Ga", 0.0, 0.5, 0.2505], ["Ga", 0.25, 0.75, 0.2505], ["Ga", 0.5, 0.0, 0.2505], ["Ga", 0.75, 0.25, 0.2505], ["Ga", 0.5, 0.5, 0.2505], ["Ga", 0.75, 0.75, 0.2505], ["As", 0.125, 0.375, 0.2088], ["As", 0.375, 0.125, 0.2088], ["As", 0.125, 0.875, 0.2088], ["As", 0.375, 0.625, 0.2088], ["As", 0.625, 0.375, 0.2088], ["As", 0.875, 0.125, 0.2088], ["As", 0.625, 0.875, 0.2088], ["As", 0.875, 0.625, 0.2088], ["Ga", 0.0, 0.25, 0.167], ["Ga", 0.25, 0.0, 0.167], ["Ga", 0.0, 0.75, 0.167], ["Ga", 0.25, 0.5, 0.167], ["Ga", 0.5, 0.25, 0.167], ["Ga", 0.75, 0.0, 0.167], ["Ga", 0.5, 0.75, 0.167], ["Ga", 0.75, 0.5, 0.167], ["As", 0.125, 0.125, 0.1253], ["As", 0.375, 0.375, 0.1253], ["As", 0.125, 0.625, 0.1253], ["As", 0.375, 0.875, 0.1253], ["As", 0.625, 0.125, 0.1253], ["As", 0.875, 0.375, 0.1253], ["As", 0.625, 0.625, 0.1253], ["As", 0.875, 0.875, 0.1253], ["Ga", 0.9897, 0.0089, 0.0865], ["Ga", 0.2535, 0.2482, 0.0849], ["Ga", 0.9983, 0.5036, 0.0843], ["Ga", 0.256, 0.745, 0.0816], ["Ga", 0.5017, 0.9954, 0.0821], ["Ga", 0.7506, 0.251, 0.0828], ["Ga", 0.498, 0.5086, 0.0804], ["Ga", 0.7418, 0.7545, 0.0812], ["As", 0.1304, 0.3794, 0.0474], ["As", 0.3677, 0.1185, 0.0415], ["As", 0.1186, 0.8889, 0.0478], ["As", 0.3796, 0.632, 0.033], ["As", 0.6277, 0.3784, 0.0399], ["As", 0.8769, 0.1268, 0.0409], ["As", 0.6241, 0.8799, 0.0365], ["As", 0.8677, 0.6204, 0.039], ["Ga", 0.0118, 0.2583, 0.005], ["Ga", 0.2012, 0.0328, 0.0023], ["Ga", 0.9995, 0.7598, 0.0096], ["Ga", 0.262, 0.4708, 1.0], ["Ga", 0.5242, 0.2181, 0.0059], ["Ga", 0.736, 0.0259, 0.9955], ["Ga", 0.4818, 0.7913, 0.9873], ["Ga", 0.7854, 0.4615, 0.9968], ["Al", 0.6897, 0.4287, 0.5552], ["O", 0.9898, 0.358, 0.6905], ["Si", 0.1593, 0.6624, 0.9461], ["O", 0.906, 0.3009, 0.6194], ["O", 0.7331, 0.4692, 0.6051], ["O", 0.4349, 0.9311, 0.9653], ["O", 0.2839, 0.7344, 0.5427], ["O", 0.2978, 0.6969, 0.9395], ["Al", 0.7396, 0.8264, 0.6319], ["Si", 0.4599, 0.0769, 0.5101], ["Si", 0.6163, 0.997, 0.872], ["Al", 0.2588, 0.8947, 0.6812], ["Al", 0.3729, 0.858, 0.5654], ["Si", 0.3319, 0.9801, 0.9366], ["Al", 0.3049, 0.6555, 0.8892], ["O", 0.8713, 0.7558, 0.4624], ["O", 0.1333, 0.6549, 0.8975], ["Al", 0.8724, 0.451, 0.6945], ["Al", 0.1054, 0.8355, 0.7321], ["Si", 0.464, 0.5081, 0.7667], ["O", 0.9589, 0.0856, 0.6634], ["O", 0.1205, 0.1633, 0.6096], ["Si", 0.8074, 0.8446, 0.4978], ["O", 0.0629, 0.7602, 0.7727], ["O", 0.0891, 0.6331, 0.4316], ["O", 0.2211, 0.4994, 0.7012], ["O", 0.4641, 0.7766, 0.5962], ["O", 0.3102, 0.7456, 0.8449], ["Al", 0.836, 0.3181, 0.9321], ["O", 0.6996, 0.6604, 0.8898], ["O", 0.2876, 0.1116, 0.85], ["O", 0.8048, 0.7067, 0.6009], ["Al", 0.9316, 0.8037, 0.5839], ["Al", 0.1471, 0.3814, 0.6856], ["O", 0.1975, 0.3072, 0.9116], ["Si", 0.2001, 0.3902, 0.872], ["O", 0.8172, 0.4583, 0.7425], ["O", 0.4, 0.1973, 0.5225], ["O", 0.0811, 0.8023, 0.5761], ["O", 0.6353, 0.6203, 0.4444], ["O", 0.7786, 0.2645, 0.4684], ["Al", 0.4598, 0.4498, 0.8613], ["O", 0.2179, 0.7569, 0.703], ["Si", 0.9846, 0.9463, 0.6647], ["O", 0.7358, 0.0407, 0.8914], ["Al", 0.7569, 0.3248, 0.6327], ["O", 0.4654, 0.1795, 0.8062], ["Si", 0.0204, 0.97, 0.8463], ["Si", 0.6282, 0.6364, 0.4935], ["Al", 0.4148, 0.3229, 0.5527], ["O", 0.156, 0.2238, 0.6913], ["O", 0.9632, 0.9871, 0.8903], ["O", 0.4073, 0.6446, 0.662], ["Al", 0.9555, 0.3814, 0.5762], ["Si", 0.0178, 0.5856, 0.8766], ["Si", 0.417, 0.1698, 0.8535], ["O", 0.8357, 0.692, 0.7818], ["O", 0.3966, 0.9514, 0.524], ["Si", 0.2544, 0.2418, 0.9492], ["O", 0.6303, 0.2279, 0.7429], ["Si", 0.1764, 0.2955, 0.5952], ["Si", 0.9531, 0.7476, 0.8025], ["Si", 0.5855, 0.7289, 0.9034], ["O", 0.0712, 0.6825, 0.511], ["O", 0.736, 0.445, 0.9454], ["O", 0.4096, 0.8715, 0.6633], ["O", 0.4714, 0.4107, 0.4546], ["O", 0.1512, 0.9076, 0.8473], ["O", 0.1519, 0.5361, 0.9675], ["O", 0.7089, 0.9686, 0.6185], ["Al", 0.3334, 0.4228, 0.4764], ["Al", 0.7119, 0.106, 0.4796], ["Si", 0.6246, 0.08, 0.6229], ["O", 0.8343, 0.3668, 0.5405], ["O", 0.7074, 0.5193, 0.5096], ["O", 0.3081, 0.4962, 0.8771], ["Al", 0.0203, 0.2288, 0.6543], ["O", 0.4734, 0.6553, 0.8804], ["Si", 0.8569, 0.0392, 0.9173], ["Al", 0.3079, 0.6229, 0.7019], ["Al", 0.1744, 0.1721, 0.819], ["O", 0.5033, 0.6399, 0.5137], ["O", 0.7951, 0.9748, 0.479], ["O", 0.3502, 0.4505, 0.5284], ["O", 0.8624, 0.5678, 0.6616], ["O", 0.2926, 0.0561, 0.6631], ["O", 0.9102, 0.5727, 0.9059], ["O", 0.3026, 0.9581, 0.5972], ["O", 0.0756, 0.4577, 0.87], ["O", 0.5669, 0.7176, 0.9499], ["O", 0.3152, 0.2919, 0.5904], ["O", 0.881, 0.1742, 0.9305], ["Al", 0.9882, 0.6469, 0.4714], ["O", 0.6121, 0.4355, 0.8709], ["Al", 0.4526, 0.6935, 0.8272], ["O", 0.4113, 0.0492, 0.4629], ["O", 0.56, 0.362, 0.5592], ["O", 0.5497, 0.7681, 0.7989], ["O", 0.337, 0.1289, 0.9378], ["O", 0.5093, 0.0905, 0.8791], ["O", 0.3091, 0.8269, 0.4482], ["O", 0.9232, 0.4987, 0.464], ["Al", 0.5415, 0.1151, 0.7168], ["O", 0.2279, 0.1769, 0.7696], ["O", 0.6296, 0.0045, 0.8237], ["O", 0.5692, 0.0188, 0.7561], ["O", 0.5823, 0.8637, 0.8856], ["O", 0.2064, 0.9526, 0.9569], ["Al", 0.6177, 0.1437, 0.7927], ["O", 0.9075, 0.3562, 0.9785], ["O", 0.1217, 0.9238, 0.6481], ["O", 0.0914, 0.3357, 0.5594], ["O", 0.1756, 0.0615, 0.4442], ["O", 0.3377, 0.9198, 0.8935], ["O", 0.8127, 0.3639, 0.8828], ["O", 0.9922, 0.6544, 0.8367], ["O", 0.4092, 0.3808, 0.7613], ["O", 0.6421, 0.1182, 0.4325], ["O", 0.7704, 0.4763, 0.8207], ["Si", 0.4787, 0.7522, 0.6434], ["O", 0.42, 0.3036, 0.8682], ["Al", 0.3703, 0.2382, 0.7685], ["O", 0.3303, 0.3367, 0.9754], ["O", 0.2343, 0.318, 0.4623], ["O", 0.4002, 0.6125, 0.7442], ["Si", 0.1429, 0.7841, 0.5338], ["Al", 0.765, 0.5583, 0.7787], ["Si", 0.7186, 0.368, 0.8458], ["O", 0.2012, 0.9663, 0.7248], ["O", 0.9456, 0.5332, 0.587], ["O", 0.2038, 0.3194, 0.8316], ["O", 0.6092, 0.4948, 0.7566], ["O", 0.9337, 0.8784, 0.8226], ["O", 0.6376, 0.145, 0.9793], ["O", 0.5066, 0.0584, 0.5973], ["Al", 0.6841, 0.3718, 0.732], ["O", 0.3961, 0.1617, 0.7236], ["O", 0.6191, 0.7601, 0.6536], ["O", 0.7376, 0.365, 0.6822], ["O", 0.6806, 0.2064, 0.6177], ["O", 0.9793, 0.8796, 0.7059], ["Al", 0.527, 0.9169, 0.7937], ["O", 0.8736, 0.8457, 0.5389], ["O", 0.5543, 0.0726, 0.6674], ["Al", 0.8226, 0.4052, 0.49], ["O", 0.1312, 0.3673, 0.6336], ["Al", 0.7629, 0.5261, 0.9001], ["O", 0.6864, 0.7656, 0.5015], ["Al", 0.1934, 0.0354, 0.6212], ["Al", 0.2397, 0.1195, 0.7173], ["Si", 0.2927, 0.8977, 0.8484], ["O", 0.6914, 0.25, 0.8219], ["Al", 0.2761, 0.9489, 0.4761], ["O", 0.2943, 0.5785, 0.4725], ["Al", 0.4184, 0.0097, 0.636], ["O", 0.6008, 0.081, 0.5123], ["O", 0.1447, 0.1844, 0.9779], ["Si", 0.8397, 0.5711, 0.6153], ["O", 0.1631, 0.9038, 0.5092], ["O", 0.4569, 0.5383, 0.8152], ["Al", 0.3556, 0.6069, 0.5199], ["O", 0.0623, 0.7511, 0.9626], ["O", 0.8314, 0.9627, 0.9573], ["O", 0.9026, 0.8689, 0.6325], ["O", 0.3838, 0.9331, 0.8138], ["O", 0.0431, 0.0961, 0.8256]]}, "definitions": "The barrier for holes is the channel's valence edge less the insulator's, and that for electrons is the insulator's conduction edge less the channel's. By our own rule, the glass's valence edge passes over one filled level for every 20 anions, which in oxides usually puts it 0.2 to 0.7 eV under the highest, and with nitrogen can put it further. Its conduction edge passes over up to as many empty levels that are spread over fewer than ten atoms.", "run_times": ["r²SCAN and HSE06 on the channel's crystal in our DFT code (8 atoms): 46 s on 16 vCPUs (Intel Xeon).", "melt, quench and vibrations of the glass with PET-MAD, 6 runs (116 atoms): 2,317 to 2,415 s each on 4 vCPUs (AMD EPYC).", "r²SCAN relaxation of the glass in our DFT code, 6 runs (116 atoms): 118 to 211 s each on 16 vCPUs (AMD EPYC, Intel Xeon).", "levels of the glass in our DFT code, once with HSE06 and twice with dielectric-dependent PBE0, 6 runs (116 atoms): 167 to 314 s each on 16 vCPUs (AMD EPYC, Intel Xeon).", "melt and quench of the insulator on the channel with PET-MAD, 10 runs (254 atoms): 567 to 1,715 s each on 16 vCPUs (AMD EPYC, Intel Xeon).", "r²SCAN relaxation of the stack in our DFT code, 10 runs (254 atoms): 261 to 694 s each on 16 vCPUs (Intel Xeon)."]}